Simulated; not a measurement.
{"material": "amorphous SiO₂/largely crystalline HfO₂ with an oxide layer of Rb, at 10.9×10¹⁴ cations/cm²", "family": "thinner and thicker dipole layers between amorphous silica and largely crystalline hafnia", "design": {"dopant": "Rb", "codopant": null, "share": 50, "cations": 12}, "added_cations_1e14_per_cm2": {"Rb": 10.88}, "method": "Learned potentials made this structure. NEP89 quenched the two films, and PET-MAD relaxed them, and then, with every mass set to 25 u, melted the middle of the stack at 5000 K, held it at 3200 K for 4.5 ps, cooled it to 1400 K in 9 ps and then to 100 K, and relaxed it. r²SCAN at 500 eV (PAW, Γ point, dipole correction) then relaxed it for up to 12 steps, towards 0.12 eV/Å. Atoms tagged 0 stayed where the potentials put them, and those tagged 2 moved as one body. The undoped stacks' and crystalline oxides' values were calculated beforehand in the DFT code, with the same PAW files. A threshold shift is the vacuum step of a blank, which is the same stack with a layer of HfO₂, less this stack's. The blank's layer has as many cations as this one. What HSE06 adds to the blank is taken from a blank with eight. No cell was tested for whether bonds still join the silica to the hafnia.", "check_against_measurements": "At this dose the method failed its check. With La, Al and Y, mean shifts from the blank were 0.37 V off, where predicting no shift gives 0.29, though the three came out in the measured order. From the stack with no layer, which wasn't the check's zero, they were 0.20 V off. The measured values were interpolated or scaled from other doses, and the other elements and quantities are unchecked at this one. No measured shift was compared for Rb.", "limits": "There is no silicon channel, gate metal or fixed charge, and the layer was put at the interface by hand. The potentials have no explicit long-range electrostatics. PET-MAD's energies favour large dipoles more than r²SCAN's do, so it probably exaggerates differences between layers. The slab's free faces can set its gap. The melt's height is fixed by an assumed volume for each oxide, which the added thickness mostly repeats.", "note": "This is one small glass. Its step scatters from glass to glass by 0.6 to 1.2 V, depending on the layer, so only the mean of many is a prediction. A state's shares are as the DFT code divides it among the atoms, and another division would give other shares.", "zero_of_the_shifts": "The blank only adds HfO₂ to HfO₂, which should shift nothing, yet its vacuum step lies 0.41 ± 0.05 V from that of the stack with no layer, for an unknown cause. So the zero of these shifts is unsure by about that much, and those from the blank were mostly more negative than the measured ones.", "threshold_shift_of_all_cells_V": {"mean": -2.973, "standard_error": 0.124, "cells": 98, "mean_from_the_stack_with_no_layer": -2.576}, "r2SCAN": {"vacuum_step_hafnia_less_silica_eV": -0.43, "slab_gap_eV": 3.663, "highest_filled_state_shares": {"O": 0.93, "Si": 0.05, "Hf": 0.0, "Rb": 0.02}, "lowest_empty_state_shares": {"O": 0.45, "Si": 0.02, "Hf": 0.22, "Rb": 0.31}, "threshold_shift_V": -1.415, "largest_force_left_eV_per_angstrom": 0.352, "dopants": {"Rb": {"effective_coordination_number": 5.67, "oxygen_bond_angstrom": 2.908, "share_of_its_oxygens_on_Si": 0.52, "share_of_its_oxygens_on_Hf": 0.52}}, "Si_O_Si_bridges": 45, "oxygens_on_one_Si": 7, "O_O_bonds": 0}, "structure_from_the_learned_potentials": {"cell_angstrom": [10.5, 10.5, 31.0], "elements": "O O Si O O O O Si Si O O Si O O O Si O O Si Si Si O O Si O O O Si O O Si Si O O O O O Si Si O O O Si Si O O Si O O Si O O O O O O O O O Si O Si Si O O O O Si Si O O Si O Hf O Hf O Hf Hf O O Hf Hf O O O O Hf O O O O O O O Hf O Hf O Hf O Hf O O Hf O O Hf O O O Hf O Hf O O O O O Hf O O O Hf O O O O Hf Hf O Hf Hf Hf O O O Hf O O O O O Hf Rb Rb Rb Rb Rb Rb O Rb Rb O Rb Rb O O Rb O Rb O", "tags": "011101000101001110010010000011001100010010101110111010100001101011110111112211121121222211222112111112122111222222221111121112121221121222211222111111111111111111", "positions_angstrom": [[2.293, 9.936, 7.3], [7.549, 0.662, 10.362], [4.997, 8.082, 11.644], [2.394, 5.818, 10.612], [10.026, 10.475, 7.505], [8.884, 7.714, 11.788], [7.614, 9.796, 6.196], [3.198, 8.731, 6.705], [0.568, 2.601, 8.773], [4.444, 1.597, 12.77], [9.346, 1.275, 5.408], [4.148, 0.296, 11.839], [1.461, 1.271, 8.78], [9.196, 4.045, 5.539], [5.604, 4.918, 16.39], [6.91, 6.922, 9.555], [6.378, 7.543, 12.678], [6.15, 9.936, 8.352], [1.002, 10.329, 8.199], [5.077, 3.514, 15.617], [3.392, 6.002, 7.581], [3.493, 7.612, 7.858], [1.755, 5.958, 13.298], [0.441, 7.893, 5.905], [5.853, 1.203, 6.39], [0.282, 7.858, 7.546], [1.754, 5.787, 7.648], [6.083, 5.442, 6.847], [7.343, 5.878, 10.768], [4.92, 0.554, 10.465], [0.398, 6.431, 8.357], [9.341, 2.633, 6.328], [8.22, 7.821, 9.186], [3.747, 3.678, 11.239], [2.081, 8.043, 5.633], [0.166, 2.857, 7.231], [4.703, 9.292, 6.223], [2.957, 4.432, 9.983], [6.062, 10.117, 6.735], [10.09, 9.16, 5.324], [2.192, 2.886, 13.368], [6.029, 2.026, 8.851], [2.416, 6.648, 12.056], [9.2, 10.286, 6.1], [1.351, 9.366, 9.494], [1.522, 3.708, 9.507], [2.264, 9.192, 10.8], [9.614, 5.577, 7.761], [2.537, 0.096, 11.652], [3.657, 3.088, 12.883], [9.81, 2.082, 9.781], [6.267, 6.156, 8.29], [4.017, 6.922, 12.304], [4.55, 5.86, 6.38], [3.741, 8.655, 10.553], [10.116, 6.56, 5.393], [7.469, 5.895, 6.074], [5.995, 3.833, 6.851], [8.076, 2.392, 7.308], [6.191, 0.561, 9.514], [4.885, 9.528, 12.582], [9.087, 5.544, 6.184], [9.152, 0.818, 10.741], [3.85, 4.76, 8.551], [1.598, 8.093, 11.817], [9.633, 9.752, 10.401], [5.906, 7.921, 10.279], [9.389, 8.134, 10.288], [6.465, 2.39, 7.333], [9.251, 1.238, 12.266], [0.022, 6.948, 9.864], [7.67, 6.64, 12.243], [7.674, 6.257, 18.198], [7.695, 3.106, 21.075], [4.572, 0.504, 23.667], [8.064, 1.766, 25.246], [4.798, 3.802, 13.935], [1.045, 9.808, 21.256], [4.792, 9.135, 18.012], [6.31, 2.917, 25.675], [1.531, 8.439, 19.866], [6.926, 1.634, 17.83], [9.81, 4.352, 24.143], [0.618, 3.329, 19.496], [4.571, 5.754, 23.661], [9.817, 0.475, 25.62], [1.06, 0.509, 23.662], [4.566, 7.013, 25.243], [2.896, 8.938, 17.266], [10.118, 10.036, 19.482], [9.82, 8.167, 25.673], [8.067, 8.482, 23.86], [4.569, 8.481, 23.854], [6.049, 1.962, 21.331], [9.932, 8.28, 17.266], [4.565, 1.766, 25.246], [4.622, 4.479, 19.675], [4.618, 0.312, 21.508], [7.068, 3.317, 19.108], [8.063, 8.257, 18.146], [4.877, 7.044, 18.491], [1.062, 1.767, 25.244], [1.008, 0.664, 17.614], [1.061, 3.233, 23.853], [1.063, 7.017, 25.24], [0.999, 1.208, 20.808], [6.389, 9.789, 21.966], [1.006, 9.218, 18.087], [6.32, 0.476, 25.617], [4.564, 3.228, 23.851], [2.813, 5.724, 25.605], [9.817, 9.604, 24.146], [8.06, 5.759, 23.662], [2.812, 4.347, 24.14], [8.061, 3.232, 23.855], [1.055, 5.757, 23.66], [6.523, 8.613, 16.975], [9.711, 3.846, 21.899], [5.255, 0.543, 17.455], [10.198, 1.528, 18.912], [2.907, 9.731, 22.051], [2.814, 8.164, 25.671], [2.65, 4.276, 21.93], [4.554, 3.599, 21.424], [7.974, 8.189, 20.135], [6.315, 5.724, 25.619], [9.742, 9.472, 22.021], [6.314, 8.166, 25.676], [5.89, 5.399, 18.306], [6.32, 9.599, 24.148], [8.072, 0.509, 23.664], [1.029, 3.088, 21.432], [8.084, 10.037, 20.85], [6.313, 4.351, 24.145], [6.382, 4.427, 21.969], [9.812, 2.918, 25.673], [2.814, 0.475, 25.613], [8.066, 7.014, 25.247], [2.813, 2.916, 25.671], [3.502, 1.944, 21.161], [8.775, 1.525, 20.542], [1.066, 8.484, 23.849], [9.81, 5.725, 25.615], [2.817, 9.6, 24.146], [4.379, 6.868, 14.945], [9.719, 6.655, 21.494], [8.445, 4.693, 15.896], [5.4, 7.22, 21.402], [10.431, 7.682, 14.135], [0.111, 1.826, 14.587], [8.888, 1.849, 17.426], [0.026, 4.218, 11.985], [3.276, 0.603, 15.304], [8.247, 5.632, 13.314], [6.76, 3.304, 11.595], [2.298, 5.85, 18.941], [7.462, 10.39, 18.872], [3.708, 3.076, 16.237], [7.129, 10.327, 13.978], [6.399, 2.544, 15.953], [3.168, 2.064, 18.5], [4.546, 9.763, 19.845]]}, "structure_after_r2SCAN": {"cell_angstrom": [10.5, 10.5, 31.0], "elements": "O O Si O O O O Si Si O O Si O O O Si O O Si Si Si O O Si O O O Si O O Si Si O O O O O Si Si O O O Si Si O O Si O O Si O O O O O O O O O Si O Si Si O O O O Si Si O O Si O Hf O Hf O Hf Hf O O Hf Hf O O O O Hf O O O O O O O Hf O Hf O Hf O Hf O O Hf O O Hf O O O Hf O Hf O O O O O Hf O O O Hf O O O O Hf Hf O Hf Hf Hf O O O Hf O O O O O Hf Rb Rb Rb Rb Rb Rb O Rb Rb O Rb Rb O O Rb O Rb O", "tags": "011101000101001110010010000011001100010010101110111010100001101011110111112211121121222211222112111112122111222222221111121112121221121222211222111111111111111111", "positions_angstrom": [[2.293, 9.936, 7.3], [7.522, 0.645, 10.357], [4.903, 8.046, 11.595], [2.32, 5.823, 10.507], [10.026, 10.475, 7.505], [8.806, 7.637, 11.793], [7.614, 9.796, 6.196], [3.198, 8.731, 6.705], [0.568, 2.601, 8.773], [4.224, 1.582, 12.655], [9.346, 1.275, 5.408], [4.061, 0.254, 11.744], [1.461, 1.271, 8.78], [9.196, 4.045, 5.539], [4.205, 4.643, 16.321], [6.872, 6.931, 9.556], [6.26, 7.506, 12.633], [6.15, 9.936, 8.352], [1.002, 10.329, 8.199], [3.943, 3.278, 15.408], [3.392, 6.002, 7.581], [3.493, 7.612, 7.858], [1.629, 5.853, 13.166], [0.441, 7.893, 5.905], [5.853, 1.203, 6.39], [0.282, 7.858, 7.546], [1.754, 5.787, 7.648], [6.083, 5.442, 6.847], [7.264, 5.853, 10.744], [4.871, 0.519, 10.401], [0.398, 6.431, 8.357], [9.341, 2.633, 6.328], [8.177, 7.838, 9.205], [3.728, 3.658, 11.071], [2.081, 8.043, 5.633], [0.166, 2.857, 7.231], [4.703, 9.292, 6.223], [2.904, 4.439, 9.906], [6.062, 10.117, 6.735], [10.09, 9.16, 5.324], [1.774, 2.75, 12.664], [6.029, 2.026, 8.851], [2.313, 6.594, 11.97], [9.2, 10.286, 6.1], [1.265, 9.331, 9.462], [1.473, 3.747, 9.44], [2.179, 9.136, 10.757], [9.614, 5.577, 7.761], [2.451, 0.038, 11.568], [3.309, 3.0, 12.59], [9.792, 2.057, 9.738], [6.267, 6.156, 8.29], [3.916, 6.866, 12.202], [4.55, 5.86, 6.38], [3.651, 8.607, 10.482], [10.116, 6.56, 5.393], [7.469, 5.895, 6.074], [5.995, 3.833, 6.851], [8.076, 2.392, 7.308], [6.179, 0.558, 9.507], [4.772, 9.494, 12.516], [9.087, 5.544, 6.184], [9.112, 0.839, 10.756], [3.85, 4.76, 8.551], [1.516, 8.057, 11.791], [9.59, 9.742, 10.486], [5.832, 7.919, 10.24], [9.338, 8.129, 10.32], [6.465, 2.39, 7.333], [9.168, 1.357, 12.236], [-0.03, 6.944, 9.856], [7.55, 6.601, 12.226], [6.513, 5.999, 17.693], [6.29, 2.765, 20.726], [3.034, 0.201, 23.129], [6.526, 1.463, 24.708], [4.125, 3.788, 13.809], [-0.488, 9.383, 20.729], [3.606, 8.925, 17.574], [4.772, 2.614, 25.137], [0.149, 8.031, 19.349], [5.58, 1.337, 17.677], [8.272, 4.048, 23.606], [-0.723, 2.936, 18.985], [3.033, 5.45, 23.124], [8.279, 0.172, 25.082], [-0.477, 0.206, 23.125], [3.028, 6.71, 24.705], [1.676, 8.619, 16.761], [8.672, 9.594, 18.913], [8.282, 7.863, 25.135], [6.529, 8.179, 23.322], [3.031, 8.177, 23.317], [4.418, 1.671, 20.676], [8.724, 7.968, 16.725], [3.027, 1.463, 24.708], [3.173, 4.233, 19.194], [3.032, 0.093, 20.982], [5.799, 3.248, 18.806], [6.831, 7.987, 17.699], [3.773, 6.908, 18.213], [-0.476, 1.463, 24.707], [-0.298, 0.359, 17.212], [-0.477, 2.93, 23.316], [-0.475, 6.714, 24.702], [-0.642, 0.803, 20.367], [4.746, 9.438, 21.436], [-0.234, 8.891, 17.574], [4.783, 0.172, 25.08], [3.026, 2.924, 23.313], [1.275, 5.421, 25.068], [8.279, 9.3, 23.609], [6.522, 5.456, 23.125], [1.274, 4.044, 23.603], [6.523, 2.929, 23.318], [-0.482, 5.454, 23.122], [5.364, 8.381, 16.44], [8.237, 3.415, 21.344], [3.977, 0.316, 16.96], [8.829, 1.111, 18.48], [1.375, 9.408, 21.518], [1.276, 7.861, 25.134], [1.161, 4.06, 21.414], [3.05, 3.328, 20.906], [6.564, 7.789, 19.695], [4.777, 5.421, 25.081], [8.218, 9.11, 21.506], [4.776, 7.862, 25.139], [4.722, 5.182, 18.109], [4.782, 9.296, 23.611], [6.534, 0.205, 23.127], [-0.322, 2.701, 20.91], [6.491, 9.592, 20.44], [4.775, 4.048, 23.608], [4.88, 4.072, 21.469], [8.274, 2.614, 25.135], [1.276, 0.171, 25.076], [6.528, 6.71, 24.709], [1.275, 2.612, 25.133], [1.795, 1.715, 20.719], [7.081, 1.113, 19.888], [-0.472, 8.18, 23.311], [8.273, 5.422, 25.078], [1.279, 9.296, 23.608], [4.008, 6.754, 14.776], [8.307, 6.216, 20.866], [7.269, 4.325, 15.664], [2.955, 7.061, 20.823], [10.211, 7.407, 14.165], [-0.07, 2.462, 14.476], [7.442, 1.295, 17.049], [-0.278, 4.319, 11.681], [2.421, 0.147, 14.59], [8.058, 5.556, 13.297], [6.601, 3.257, 11.618], [1.034, 5.526, 18.102], [5.81, 9.872, 18.499], [2.489, 2.71, 15.614], [6.74, 10.107, 14.388], [5.216, 2.37, 15.885], [1.879, 1.755, 17.942], [2.928, 9.668, 19.269]]}, "run_times": ["melt and quench of 2 cells with the learned potential PET-MAD, 64 runs (162 atoms): 3,650 to 7,437 s each on 4 vCPUs (AMD EPYC).", "r²SCAN relaxation, 106 runs (162 atoms): 187 to 972 s each on 16 vCPUs (AMD EPYC, Intel Xeon).", "HSE06 single point, 4 runs (162 atoms): 448 to 1,031 s each on 16 vCPUs (AMD EPYC, Intel Xeon).", "r²SCAN relaxation (162 atoms): 435 s on 16 vCPUs (AMD EPYC)."]}